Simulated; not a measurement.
{"formula": "EuC12H5O6N2·2H2O", "space_group": "Cc", "property": "a calculation that gave no result", "of": {"calculation": "magnetocrystalline anisotropy", "settings": {"functional": "r2SCAN", "self-consistent": true}}, "method": {"name": "magnetocrystalline anisotropy, for the crystal as relaxed in r²SCAN+rVV10", "program": "dft"}, "notes": ["The remaining notes are on the crystal's structure and ground state.", "r²SCAN puts Eu's filled 4f levels too high, which narrows the gap of a compound of divalent Eu or closes it, and its volume can be 5% too small. It also binds trivalent Eu too weakly, by about 0.6 eV for each Eu atom beyond its usual error, in our test against measurement.", "Beside the open 4f shell of trivalent Ce, Eu or Yb, the gap in r²SCAN+rVV10 usually opens at the 4f levels, and was 4 to 8 times too narrow in our tests on five oxides.", "r²SCAN+rVV10 can choose the wrong magnetic order, or give one to a crystal that really has none."], "caution": "The crystal's structure or ground state is in some doubt; see the notes after the results.", "structure": {"cell": {"a": 17.753, "b": 10.293, "c": 7.255, "beta": 97.44}, "sites": [["N", "4a", 0, 0.0881, 0], ["N", "4a", 0.0279, 0.3178, 0.8656], ["H", "4a", 0.1154, 0.2161, 0.4103], ["H", "4a", 0.1102, 0.41, 0.2327], ["H", "4a", 0.2037, 0.0915, 0.8848], ["H", "4a", 0.2267, 0.4495, 0.8055], ["H", "4a", 0.2379, 0.1386, 0.3291], ["H", "4a", 0.2583, 0.2221, 0.1619], ["H", "4a", 0.2829, 0.1972, 0.7504], ["H", "4a", 0.3374, 0.0799, 0.7346], ["H", "4a", 0.4869, 0.2637, 0.0197], ["Eu", "4a", 0.3942, 0.2406, 0.4573], ["C", "4a", 0.0123, 0.1429, 0.4988], ["C", "4a", 0.0364, 0.4401, 0.8107], ["C", "4a", 0.0685, 0.1031, 0.9428], ["C", "4a", 0.0824, 0.1316, 0.439], ["C", "4a", 0.0879, 0.2384, 0.8972], ["C", "4a", 0.1068, 0.4913, 0.7827], ["C", "4a", 0.1128, 0.0086, 0.4129], ["C", "4a", 0.1628, 0.2858, 0.8826], ["C", "4a", 0.1702, 0.4143, 0.8209], ["C", "4a", 0.3993, 0.4658, 0.1097], ["C", "4a", 0.4662, 0.0192, 0.7775], ["C", "4a", 0.4733, 0.4701, 0.0321], ["O", "4a", 0.1796, 0.0022, 0.3514], ["O", "4a", 0.2237, 0.2149, 0.9262], ["O", "4a", 0.2675, 0.2137, 0.2976], ["O", "4a", 0.3097, 0.1497, 0.6618], ["O", "4a", 0.3609, 0.4307, 0.6064], ["O", "4a", 0.3807, 0.3604, 0.1782], ["O", "4a", 0.4049, 0.0313, 0.3199], ["O", "4a", 0.4701, 0.1303, 0.7089]], "relaxed_in": "r²SCAN+rVV10", "starting_structure": "a measured one from the Crystallography Open Database"}, "ground_state": {"method": "r²SCAN+rVV10", "program": "dft", "energy_above_hull_meV_per_atom": 171, "magnetic_order": "ferromagnetic", "kind_of_order_is_decided_in_this_method": false}, "notes_on_the_results": {"notes": ["The anisotropy is not settled, since the spins' response to spin–orbit coupling comes out unstable. An unstable response may be the method's fault, or the calculated collinear order may be no minimum.", "The remaining notes are on the crystal's structure and ground state.", "Its Eu has a moment of about 6 μB, which marks it as trivalent, or nearly so. The real trivalent ion has no moment in its ground state, since its orbital moment, which is left out here, cancels its spin. r²SCAN+rVV10 also puts its one empty majority-spin 4f level at or just above the Fermi level, which closes any real gap or makes it far too narrow.", "The magnetic order is undecided, since the lowest states are too close to rank with confidence."]}, "run_times": {"this_calculation": ["r²SCAN single point with force-theorem magnetic anisotropy, stopped by an error, 2 runs (64 atoms, 60 k-points, spin-polarised): 5.5 to 9.2 min each on 16 vCPUs (AMD EPYC).", "r²SCAN single point with force-theorem magnetic anisotropy, stopped by an error (64 atoms, 60 k-points, spin-polarised): 7.1 min on 32 vCPUs (AMD EPYC).", "Together these used 7.7 vCPU-hours."]}}